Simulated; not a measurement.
{"formula": "Cm2O2(CO3)", "space_group": "Cmcm", "property": "refractive index and optical absorption", "method": {"name": "r²SCAN by independent particles, moved to HSE06's gap, without excitons, local fields, phonons or spin–orbit coupling", "program": "dft", "known_error": "We have no test on magnets, and in our tests on 54 other crystals with direct gaps over 1.2 eV, it missed the refractive index measured below the gap by 3% on average."}, "notes": ["In a magnet one shift for all transitions is crude, and those within an ion's own shell, which colour many such crystals, are missing. If p, d or f levels of Cm form a band edge, spin–orbit coupling mixes them, which can brighten a weak or forbidden transition, though not one that parity forbids, and can shrink the spread between polarisations. r²SCAN misplaces the f levels of Cm, so the transitions from or to them are unreliable.", "Spin–orbit coupling, which is left out, narrows the band gap by an estimated 0.37 eV, and may move the onsets by as much.", "The onsets share the error of HSE06's gap. We have no test on such magnets, and in our tests on four magnetic dioxides of actinides HSE06 missed the measured gap by 0.3 eV on average.", "The remaining notes are on the crystal's structure and ground state.", "Nearly all the compounds of Cm from which the hull is built are copies of like elements' compounds, so a missing competing phase is likelier than usual.", "The gap in r²SCAN is typically 20 to 30% too narrow, by our tests.", "With spin–orbit coupling a gap in r²SCAN is usually too narrow, so it needn't be nearer the real one than the gap without.", "r²SCAN can choose the wrong magnetic order, or give one to a crystal that really has none."], "caution": "Some of these results are doubtful; see the notes after them.", "structure": {"cell": {"a": 3.893, "b": 7.035, "c": 15.606}, "sites": [["Cm", "8f", 0, 0.164, 0.0943], ["C", "4c", 0, 0.4298, 0.25], ["O", "4c", 0, 0.2492, 0.25], ["O", "8f", 0, 0.1642, 0.5575], ["O", "8f", 0, 0.4833, 0.6772]], "relaxed_in": "r²SCAN", "starting_structure": "a guess, made by putting other elements into another crystal's structure, with its cell estimated from like compounds, by learned potentials and a fit to DFT's volumes"}, "values": {"refractive_index_at_long_wavelengths": 1.93, "electronic_permittivity": 3.72, "refractive_index_at_589_nm": 1.96, "refractive_index_at_589_nm_by_polarisation": {"along a": 1.91, "along b": 1.99, "along c": 1.98}, "birefringence_at_long_wavelengths": 0.078, "birefringence_at_589_nm": 0.082, "abbe_number": 46, "onset_of_direct_absorption_at_1_per_μm_eV": 5.34, "onset_above_band_gap_eV": 0.19, "onset_of_direct_absorption_at_10_per_μm_eV": 5.77, "direct_absorption_at_589_nm_per_μm": 0, "efficiency_of_an_ideal_solar_cell_0.5_μm_thick_by_direct_absorption_percent": 0.0}, "ground_state": {"method": "r²SCAN", "program": "dft", "energy_above_hull_meV_per_atom": 0, "magnetic_order": "antiferromagnetic"}, "notes_on_the_results": {"notes": ["Every transition is moved up by 1.71 eV, which makes the least direct gap 5.24 eV, as in HSE06. The band gap in HSE06 is 5.15 eV, and without phonons nothing is absorbed between the two.", "The transition across r²SCAN's least direct gap is forbidden or nearly so: its Kane energy 2|p|²/m is under 0.01 eV. The first transition at that point whose mean Kane energy is 1 eV or more lies 2.54 eV higher.", "Some polarisation reaches 1 per μm at 5.32 eV, and at 5.52 eV all of them do, a spread of 0.19 eV. By axis, it is first reached at 5.40 eV along a, 5.32 eV along b and 5.34 eV along c.", "Up to 12 eV, the mean ε₂, smoothed by 0.1 eV, has peaks of 2.3 at 6.1 eV and 4.3 at 10.3 eV.", "The order of its spins splits polarisations that the given structure makes alike, so the spread of the onsets is unsure, and the birefringence may owe something to that order.", "The remaining notes are on the crystal's structure and ground state.", "The ground state's band edges weren't searched for again with spin–orbit coupling, so its gap with that may be too wide."]}, "run_times": {"this_property": ["HSE06 single point with band energies (32 atoms, 18 k-points, bands at 8 k-points, spin-polarised): 8.1 min on 16 vCPUs (AMD EPYC).", "r²SCAN single point with independent-particle optics, 2 runs (32 atoms, 96 k-points, spin-polarised): 77 s (1 k-point for the optics, 150 empty bands) and 65 min (189 empty bands, k·p interpolation between the k-points) on 16 vCPUs (Intel Xeon).", "Together these used 20 vCPU-hours."]}}